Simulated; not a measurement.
{"formula": "BaAu2S2", "space_group": "I4_1/amd", "property": "thermal expansion", "method": {"name": "the quasi-harmonic approximation to first order (Grüneisen's relation), by finite displacements in r²SCAN+rVV10", "program": "The DFT code for the forces and stresses, with our own scripts for the phonons and their sums", "known_error": "In our test of r²SCAN on 31 insulators without moments, mostly simple and all bonded in three dimensions, the mean coefficient near 300 K was typically 9% from the measured one, and nine in ten were within 20%, while the seven whose axes were compared, all uniaxial, were typically 1 × 10⁻⁶/K off along an axis and 4 at worst, which a crystal that expands more may exceed."}, "notes": ["The phonons are frozen waves at 3 special wavevectors, in supercells of up to 40 atoms, with the crystal pulled and pushed by up to 0.8%.", "The modes and the stiffness are kept as at 0 K, so above 300 K a real crystal's coefficient usually rises further than these do.", "The full quasi-harmonic approximation, which lets the crystal soften as it swells, tends to overshoot in insulators. Here the full approximation takes each frequency as a straight line in the strain. In our test on seven cubic crystals, a fifth to a third of its rise over the first-order value came from that simplification.", "The middle third of the modes may mix unlike ones, so its mean frequency may be that of none of them.", "The listed modes are at the volume of 0 K, and their Grüneisen parameters are for pressure from all sides. A single mode's is less sure than a group's, above all at a low frequency.", "Left out are defects, melting and other changes of phase, and any anharmonicity beyond the modes' shift with strain.", "A mean coefficient is over the directions, and at one temperature unless a range is named. The bulk moduli are Reuss's bound. Those at 0 and 300 K are the static lattice's at those temperatures' volumes, so they have only the softening that comes from swelling. The modes are grouped by frequency, and their Grüneisen parameters are weighted by heat capacity. Those, the thermal pressures and any compliances are at the volume of 0 K with zero-point motion, and the mean coefficient is the thermal pressure over three times the modulus there.", "Wavevectors q are in the reciprocal axes of the conventional cell.", "The values leave out spin–orbit coupling.", "The remaining notes are on the crystal's structure and ground state.", "The gap in r²SCAN+rVV10 is typically 20 to 30% too narrow, by our tests."], "caution": "Some of these results are doubtful; see the notes after them.", "structure": {"origin_choice": 2, "cell": {"a": 6.411, "c": 12.801}, "sites": [["Ba", "4a", 0, 0.75, 0.125], ["Au", "8d", 0, 0, 0.5], ["S", "8e", 0, 0.25, 0.1201]], "relaxed_in": "r²SCAN+rVV10", "starting_structure": "a measured one from the Crystallography Open Database"}, "values": {"mean_linear_expansion_at_300_K_1e-6_per_K": 9.2, "expansion_by_axis_at_300_K_1e-6_per_K": {"a": 16.2, "b": 16.2, "c": -4.7}, "thermal_pressure_by_axis_at_300_K_MPa_per_K": {"a": 1.2, "b": 1.2, "c": 0.49}, "compliances_at_0_K_per_TPa": {"S11 + S12": 15.4, "S13": -4.46, "S33": 12.0}, "mean_linear_expansion_by_temperature_1e-6_per_K": {"100 K": 6.7, "200 K": 8.7, "300 K": 9.2, "400 K": 9.4, "500 K": 9.5, "700 K": 9.6, "1000 K": 9.7, "1300 K": null}, "mean_linear_expansion_from_300_to_1000_K_1e-6_per_K": 9.6, "fully_quasi_harmonic_expansion_at_300_K_1e-6_per_K": 9.9, "mean_gruneisen_parameter_at_300_K": 0.75, "mean_frequency_by_third_of_the_modes_cm-1": {"lowest": 40, "middle": 99, "highest": 309}, "gruneisen_parameter_by_third_of_the_modes": {"lowest": 0.2, "middle": 1.4, "highest": 0.6}, "part_of_mean_expansion_by_third_of_the_modes_1e-6_per_K": {"lowest": 0.8, "middle": 6.1, "highest": 2.2}, "thermal_pressure_at_300_K_MPa_per_K": 1.1, "zero_point_swelling_percent_of_volume": 0.31, "volume_at_300_K_Å3_per_atom": 26.55, "density_at_300_K_g_per_cm3": 7.45, "static_bulk_modulus_GPa": 40, "bulk_modulus_at_0_K_GPa": 40, "bulk_modulus_at_300_K_GPa": 39, "heat_capacity_at_constant_pressure_at_300_K_J_per_K_mol_atoms": 23.5, "specific_heat_at_300_K_J_per_g_K": 0.197, "calculated_wavevectors": [{"at": "q = (1/4, 0, 1/4)", "percent_of_zone": 25.0, "modes_as_cm-1_and_gruneisen_parameter": [[11, 0.1], [21, 0.9], [27, -0.4], [34, 0.4], [37, 1.3], [39, -0.6], [43, 1.4], [51, 0.5], [52, -0.4], [55, -0.5], [55, 0.2], [62, 1.5], [64, 0.5], [66, 0.8], [78, 0.1], [79, 1.4], [101, 1.5], [104, 1.2], [178, 2.73], [179, 2.79], [206, 2.01], [225, 1.73], [310, -0.23], [312, -0.19], [324, -0.04], [325, 0.0], [344, 0.6], [345, 0.57], [347, 0.64], [353, 0.7]]}, {"at": "q = (1/4, 0, 3/4)", "percent_of_zone": 25.0, "modes_as_cm-1_and_gruneisen_parameter": [[16, -0.4], [25, 0.2], [27, 0.0], [30, -0.3], [35, -0.4], [41, 1.1], [45, 0.9], [49, -0.5], [51, 0.4], [53, 0.4], [55, -0.5], [57, 2.2], [66, 1.3], [68, -0.1], [78, 1.7], [84, 0.1], [98, 1.3], [105, 1.6], [178, 2.78], [178, 2.7], [207, 2.02], [220, 1.77], [310, -0.23], [313, -0.19], [322, -0.03], [325, -0.04], [342, 0.62], [345, 0.64], [353, 0.62], [354, 0.66]]}, {"at": "q = (1/2, 1/4, 1/4)", "percent_of_zone": 50.0, "modes_as_cm-1_and_gruneisen_parameter": [[26, -0.8], [29, -0.9], [37, 0.0], [43, 1.6], [44, 0.5], [46, 1.0], [48, 0.7], [50, -0.2], [50, -0.2], [52, -0.1], [54, 0.0], [66, 1.9], [69, 0.9], [74, 1.3], [81, 2.3], [85, 2.1], [101, 1.7], [104, 1.6], [186, 2.34], [198, 2.13], [202, 2.12], [221, 1.72], [311, -0.21], [318, -0.1], [319, -0.08], [324, 0.0], [343, 0.6], [346, 0.61], [348, 0.6], [350, 0.65]]}]}, "measured": ["Measured: volume 26.10 Å³/atom (293 K, diffraction)."], "ground_state": {"method": "r²SCAN+rVV10", "program": "dft", "energy_above_hull_meV_per_atom": 0, "magnetic_order": "none"}, "notes_on_the_results": {"notes": ["As a check, a set that samples the zone more coarsely (2 special wavevectors, in supercells of up to 40 atoms) gives a mean coefficient of 9.3 × 10⁻⁶/K and a mean Grüneisen parameter of 0.76, both at 300 K. Along an axis the two sets' coefficients differ by up to 2.0 × 10⁻⁶/K. Both sets were chosen by the learned potentials PET-OMAD and PET-MAD, which give 7.0 and 11.5 × 10⁻⁶/K for the mean coefficient at 300 K, on structures that the potentials relaxed and DFT didn't.", "By 1300 K its length along an axis has changed by over 1.7%, beyond which this first-order theory isn't trusted. At face value, and if the crystal stays solid, its mean coefficient is 9.7 × 10⁻⁶/K at 1300 K, which isn't counted as a result.", "In the coarser set of wavevectors, the Grüneisen parameters of the groups of modes differ by up to 0.05, and their mean frequencies by up to 1%.", "Modes with a negative Grüneisen parameter cancel 11% of what the rest adds to the mean coefficient. In the coarser set that share is 10%.", "In DFT the crystal has no imaginary mode at the wavevectors that were calculated for these numbers, near the volume that zero-point motion gives it. It is stable throughout the zone in the learned potentials PET-OMAD, PET-MAD and PET-OMat, on structures that the potentials relaxed and DFT didn't.", "In its harmonic spectrum, by frozen waves, a mode at Γ or on the zone's boundary is too soft, beside the calculation's noise, to be sure of its frequency or that it's real."]}, "run_times": {"this_property": ["The learned potential PET-OMAD, relaxation, and quasi-harmonic phonons in supercells (10-atom unit cell): 62 s on 4 vCPUs (AMD EPYC).", "The learned potential PET-MAD, relaxation, and quasi-harmonic phonons in supercells (10-atom unit cell): 63 s on 4 vCPUs (AMD EPYC).", "The learned potential PET-OMat, relaxation, and quasi-harmonic phonons in supercells (10-atom unit cell): 61 s on 4 vCPUs (AMD EPYC).", "r²SCAN+rVV10 single point, 12 runs (10 atoms, 5×5×5 k-mesh): 9 to 11 s each on 4 vCPUs, summing to 2.1 min.", "r²SCAN+rVV10 single point, 140 runs (40 atoms): from 31 s (24 k-points) to 77 s (30 k-points) on 16 vCPUs, summing to 1.7 h.", "Together these used 27 vCPU-hours."]}}